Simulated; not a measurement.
{"formula": "MgZn7O8", "space_group": "P3m1", "property": "quasiparticle band gap", "method": {"name": "G₀W₀ from r²SCAN with the DFT code's correction for the incomplete basis and the self-energy's off-diagonal terms, without phonons or spin–orbit coupling, but for the values that name the coupling", "program": "The DFT code, with the basis correction and the off-diagonal terms from", "known_error": "In our tests on 8 compounds of Zn, G₀W₀ from r²SCAN with the basis correction and the self-energy's diagonal alone missed 4 measured band gaps by 0.3 eV on average (by 11% in the median) and by 0.6 at worst, and was too wide in 3 and too narrow in 1. It lay from 0.13 eV below to 1.20 eV above the 4 measured optical gaps, which excitons can lower, and differed from them by 18% in the median. Spin–orbit coupling was included in those tests. This record also has the off-diagonal terms, which usually narrow the gaps of Zn's oxides. With them and with spin–orbit coupling, in 3 compounds of Zn, G₀W₀ from r²SCAN missed 3 measured band gaps by 0.2 eV on average (by 9% in the median) and by 0.3 at worst, and was too wide in 2 and too narrow in 1."}, "notes": ["Whether the gap is direct is left open, since the calculated cell is nearly 4 copies of a smaller one, whose bands it folds together.", "For the gap with spin–orbit coupling, each band edge is moved as the coupling moves it in r²SCAN.", "Excitons absorb light below this gap: by some tens of meV in a covalent semiconductor, by up to several tenths of an eV in an oxide, and by 1 to 4 eV where molecular ions or separate groups, such as NO₂⁻ or VO₄³⁻, hold them."], "values": {"band_gap_eV": 3.51, "gap_type": null, "least_direct_gap_eV": null, "numerical_error_eV": 0.27, "quasiparticle_weight_at_valence_top": 0.76, "quasiparticle_weight_at_conduction_bottom": 0.83, "gap_between_the_same_states_in_r²SCAN_eV": 1.54, "gap_between_the_same_states_with_bare_exchange_eV": 11.4, "band_gap_with_spin_orbit_eV": 3.49}, "structure": {"cell": {"a": 6.478, "c": 5.199}, "sites": [["Mg", "1a", 0, 0, 0], ["Zn", "1b", "1/3", "2/3", 0.4987], ["Zn", "3d", 0.5007, 0.4993, 0.998], ["Zn", "3d", 0.8332, 0.1668, 0.5005], ["O", "1a", 0, 0, 0.3792], ["O", "1b", "1/3", "2/3", 0.8799], ["O", "3d", 0.5001, 0.4999, 0.3796], ["O", "3d", 0.8342, 0.1658, 0.8809]], "relaxed_in": "r²SCAN", "starting_structure": "a calculated one from the Materials Project"}, "ground_state": {"method": "r²SCAN", "program": "dft", "energy_above_hull_meV_per_atom": 12, "band_gap_eV": 1.54, "magnetic_order": "none"}, "notes_on_the_results": {"notes": ["On 96 k-points, with the screening and the empty bands cut off at 100 eV, G₀W₀'s gap is an unconverged 2.94 eV between the two states that form the edges with the basis correction, but before the bands mix. Extrapolating the mesh, from 36 and 96 points, changes that by +0.02 eV. The DFT code's own correction for the incomplete basis, taken from two further runs on that finer mesh, one without it and one with it and with the program's own choice of bands and screening cutoff, changes it by +0.67 eV. The self-energy's off-diagonal terms, which let the bands mix, are from one more run on that mesh, and change the gap by −0.12 eV. The numerical error is about ±0.27 eV, mostly from the basis. The basis's share of that error isn't measured for this crystal, but is taken as 40% of the correction, and at least 0.25 eV. That of the mixing isn't estimated, and is left out.", "G₀W₀ more than doubles r²SCAN's gap, so it depends more than usual on that start. In our tests on 14 such crystals (with an extrapolated basis), a start from HSE06 gave 0.1 to 1.3 eV more, with a median of 0.45.", "Where r²SCAN mixes Zn's filled 3d levels into the valence top, the off-diagonal terms can undo part of that and raise the top, though no second code has checked by how much.", "The weights Z, the gaps between the same states and any remark on the bands' order are for the states before they mix.", "The compact d levels of Zn converge very slowly with the basis in GW, so where they form a band edge, the gap rests on the DFT code's correction for that basis, and may be off by a few tenths of an eV. Its accuracy isn't established for Zn, where the error may be larger.", "Spin–orbit coupling changes r²SCAN's gap by under 0.02 eV.", "The quasiparticle equation is linearised, but for the off-diagonal terms' effect, which is the difference between its roots with and without them. The weights Z are from the runs without the basis correction.", "The DFT code gives the quasiparticle levels and their correction for the basis, and our own scripts extrapolate them in k-points and interpolate them onto a denser mesh of k-points."]}, "run_times": {"this_property": ["G₀W₀@r²SCAN quasiparticle energies with their ground state, 2 runs (16 atoms, 500 bands, 100 eV screening cutoff): 32 s (18 k-points) and 60 s (36 k-points) on 4 vCPUs (AMD EPYC).", "G₀W₀@r²SCAN quasiparticle energies with their ground state (16 atoms, 96 k-points, 500 bands, 100 eV screening cutoff): 1.8 min on 16 vCPUs (Intel Xeon).", "r²SCAN single point with band energies (16 atoms, 60 k-points, bands at 17 k-points): 9 s on 16 vCPUs (Intel Xeon).", "G₀W₀@r²SCAN quasiparticle energies without the basis correction, with their ground state (16 atoms, 96 k-points, 500 bands, 100 eV screening cutoff): 5.9 min on 4 vCPUs (Intel Xeon).", "G₀W₀@r²SCAN quasiparticle energies with the basis correction, with their ground state (16 atoms, 96 k-points, 333 bands, 100 eV screening cutoff): 7.1 min on 4 vCPUs (Intel Xeon).", "G₀W₀@r²SCAN quasiparticle energies with the basis correction and off-diagonal terms, with their ground state (16 atoms, 96 k-points, 333 bands, 100 eV screening cutoff): 6.3 min on 4 vCPUs (Intel Xeon).", "r²SCAN+SOC single point with band energies (16 atoms, 60 k-points, with a search for the band edges over many further k-points): 12 s on 16 vCPUs (AMD EPYC).", "Together these used 2.0 vCPU-hours."]}}